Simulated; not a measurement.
{"formula": "Ba2MnTaO6", "space_group": "I4/mmm", "property": "altermagnetism and spin splitting", "method": {"name": "r²SCAN+U (U = 1.7 eV on Mn)", "program": "dft", "known_error": "Its classing of a given order agreed with a second analysis for all 137 antiferromagnets in our tests, so it is as sure as the calculated order and structure."}, "notes": ["These values belong to the calculated collinear order, which may well not be the real one, and another order would have others.", "The values leave out spin–orbit coupling.", "The remaining notes are on the crystal's structure and ground state.", "In our tests on oxides, the gap in r²SCAN with a U missed measured ones by 0.5 eV on average, and was about as often too wide as too narrow.", "r²SCAN+U can choose the wrong magnetic order, or give one to a crystal that really has none.", "With a U, an order of the d orbitals can distort a crystal far more than it really does."], "caution": "The crystal's structure or ground state is in some doubt; see the notes after the results.", "structure": {"cell": {"a": 5.591, "c": 8.615}, "sites": [["Ba", "4d", 0, 0.5, 0.25], ["Mn", "2a", 0, 0, 0], ["Ta", "2b", 0, 0, 0.5], ["O", "4e", 0, 0, 0.2711], ["O", "8h", 0.2462, 0.2462, 0]], "relaxed_in": "r²SCAN+U (U = 1.7 eV on Mn)", "starting_structure": "a calculated one from the Materials Project"}, "values": {"is_altermagnet": false, "largest_spin_moment_within_a_sphere_μB": 3.34}, "ground_state": {"method": "r²SCAN+U", "program": "dft", "energy_above_hull_meV_per_atom": 2, "magnetic_order": "antiferromagnetic"}, "notes_on_the_results": {"notes": ["In the calculated order, spins are opposed in all of the Mn–Mn pairs at 5.59 Å and in half at 5.85 Å. The real crystal's pattern can be another.", "It isn't an altermagnet, since a translation takes one spin's atoms to the other's, which makes the two spins' bands the same at every k-point. None of the orders that were searched is one.", "The remaining notes are on the crystal's structure and ground state.", "The crystal's relaxation began in space group Fm-3m with 10 atoms in the primitive cell, and didn't keep that symmetry.", "In rougher runs, whose k-points may differ, another magnetic order lies only 1.8 meV per Mn above the one that is given, and has a gap in r²SCAN+U that is about 0.9 eV wider."]}}